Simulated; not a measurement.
{"formula": "ZrNBr", "space_group": "R-3m", "property": "point defect", "of": {"defect": "interstitial H"}, "method": {"name": "r²SCAN+rVV10 supercell at one k-point, searched from several starting structures in PBEsol, corrected for its size, and set against HSE06's band edges", "program": "VASP 6.6.1, with our DFT code for the band edges and the permittivity, and pydefect 0.10.1 for the correction", "known_error": "Hydrogen's levels were 0.07 eV from measured ones on average in eight semiconductors; formation energies were 0.5 eV off for Schottky and Frenkel pairs, nearly all in halides, and a like calculation of neutral oxygen vacancies was 0.8 eV off."}, "notes": ["Charges from +1 to −1 were calculated, in a supercell of 48 atoms whose images lie 9.6 Å apart. There, at one mean-value k-point, away from Γ, VASP relaxed eleven defect structures with PBEsol, and then, with r²SCAN+rVV10, the best at each charge that the defect held. A relaxation stops, often at its first step in the second functional, once it is predicted to gain under 4 meV more in the first or 8 meV in the second, and that gain is counted. One that runs out of steps may have up to 50 meV left. The size correction (after Kumagai and Oba) uses a static permittivity of 5.9 to 14.4 by axis.", "Only its likeliest places were calculated, so a lower one may have been missed. Only the nearest neighbours are listed, so longer bonds may be left out.", "The remaining notes are on the crystal's structure and ground state.", "The gap in r²SCAN+rVV10 is typically 20 to 30% too narrow, by our tests."], "structure": {"cell": {"a": 3.641, "c": 29.342}, "sites": [["Zr", "6c", 0, 0, 0.1224], ["N", "6c", 0, 0, 0.1961], ["Br", "6c", 0, 0, 0.3884]], "relaxed_in": "r²SCAN+rVV10", "starting_structure": "a calculated one from the Materials Project"}, "values": {"host_band_gap_eV": 2.37, "stable_charges": [1, -1], "transition_levels": [{"charges": "+1/-1", "above_valence_band_eV": 1.77, "below_conduction_band_eV": 0.6}], "formation_energy_with_fermi_level_at_valence_band_top_eV": {"+1": -0.18, "-1": 3.35}, "formation_energy_with_fermi_level_in_mid_gap_eV": 1.0, "growth_for_these_energies": {"favours_the_defect": "most", "chemical_potentials_from_elements_at_0_K_eV": {"H": -0.71}, "in_equilibrium_with": ["H₂ gas at 1000 K and 1 bar"]}}, "ground_state": {"method": "r²SCAN+rVV10", "program": "our DFT code", "energy_above_hull_meV_per_atom": 0, "magnetic_order": "none"}, "notes_on_the_results": {"notes": ["Aligned by the mean electrostatic potential, HSE06's valence-band top lies 0.40 eV below r²SCAN+rVV10's, and its conduction-band bottom 0.24 eV above r²SCAN+rVV10's, whose gap is 1.73 eV with the supercell's settings. Unless it is said below, a deep level stays put while those edges move, so its depth changes by that edge's shift.", "The level (+1/−1) takes more than one electron at once (negative U), and there the charge 0 lies 0.50 eV higher by a hydrogen-like estimate.", "At a charge of +1, it has 1 N at 1.04 Å. At a charge of −1, it has 3 Zr at 2.08 Å and 3 N at 2.25 Å.", "H₂ is taken as no richer than at 1000 K and 1 bar, and all else is at 0 K. Steam and hydrogen's other gaseous compounds are counted only as solids at 0 K, so in a crystal that hydrogen reduces easily the true formation energy is higher. With the Fermi level less than 0.18 eV above the valence-band top its energy is below zero, so it would form until it had pushed the Fermi level back."]}, "run_times": {"this_property": ["Our DFT code, r²SCAN single point, 2 runs (6 atoms): 6 s (100 k-points) and 9 s (432 k-points) on 4 vCPUs (AMD EPYC).", "Our DFT code, r²SCAN single point with band energies, 2 runs (6 atoms, 100 k-points): 7 s (bands at 33 k-points) and 8 s (bands at 81 k-points) on 4 vCPUs (AMD EPYC).", "Our DFT code, HSE06 single point with band energies (6 atoms, 100 k-points, bands at 1 k-point): 21 s on 16 vCPUs (AMD EPYC).", "Our DFT code, r²SCAN single point with band energies (6 atoms, 169 k-points, bands at 4 k-points): 6 s on 4 vCPUs (AMD EPYC).", "Our DFT code, r²SCAN DFPT Γ-point phonons, permittivity and Born charges with their ground state (6 atoms, 169 k-points, further k-points of its own for the field's response): 14 s on 16 vCPUs (AMD EPYC).", "pydefect, finite-size charge corrections, 11 runs: 2 to 3 s each on 4 vCPUs (AMD EPYC), summing to 23 s.", "Its runs, timed or not, include those on the perfect crystal, and any on an element, but not those behind its hull of competing phases."]}}